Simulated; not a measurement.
{"formula": "Ba2SrRuO6", "space_group": "I4/m", "property": "Raman spectrum", "method": {"name": "harmonic modes at Γ, from force constants by displacements in r²SCAN", "program": "The DFT code, with our own scripts for the modes and their symmetries", "known_error": "In our tests on 8 metals, half of 23 measured Raman lines were met within 2.1%, but three were 13 to 15% off."}, "notes": ["Only a few kinds of bond are examined in naming a mode's motion, so it may also stretch others.", "The lines' areas aren't calculated.", "The magnetic order has less symmetry than the atoms, and the modes are averaged over its domains, so any splitting that it causes is left out.", "Scattering by magnons is left out.", "The k-points can move a metal's low modes far: in our tests a denser mesh raised one by half in one metal, and made a large imaginary one real in another.", "The remaining notes are on the crystal's structure and ground state.", "Without a U, r²SCAN can turn an insulating oxide or halide with moments into a metal.", "r²SCAN can give a metal moments that are too large, or that the real one lacks, and can choose the wrong order."], "caution": "Some of these results are doubtful; see the notes after them.", "values": {"lines_allowed_by_symmetry": 9, "strongest_line_cm-1": null, "strongest_line_percent_of_area": null, "strongest_line_efficiency_1e-9_per_cm_per_sr": null, "total_efficiency_1e-9_per_cm_per_sr": null, "lines": [{"frequency_cm-1": 44, "symmetry": "Eg", "kinetic_energy_and_motion": "O 74%, Ba 26%; turns RuO₆ groups"}, {"frequency_cm-1": 102, "symmetry": "Bg", "kinetic_energy_and_motion": "Ba 100%"}, {"frequency_cm-1": 103, "symmetry": "Eg", "kinetic_energy_and_motion": "Ba 74%, O 26%"}, {"frequency_cm-1": 169, "symmetry": "Ag", "kinetic_energy_and_motion": "O 100%; turns RuO₆ groups"}, {"frequency_cm-1": 357, "symmetry": "Eg", "kinetic_energy_and_motion": "O 100%; bends RuO₆ groups"}, {"frequency_cm-1": 397, "symmetry": "Bg", "kinetic_energy_and_motion": "O 100%; bends RuO₆ groups"}, {"frequency_cm-1": 487, "symmetry": "Ag", "kinetic_energy_and_motion": "O 100%; stretches Ru–O antisymmetrically"}, {"frequency_cm-1": 504, "symmetry": "Bg", "kinetic_energy_and_motion": "O 100%; stretches Ru–O antisymmetrically"}, {"frequency_cm-1": 737, "symmetry": "Ag", "kinetic_energy_and_motion": "O 100%; stretches Ru–O symmetrically"}], "optical_modes_by_where_symmetry_allows_them": {"Raman": "3Ag + 3Bg + 3Eg", "infrared": "4Au + 5Eu", "neither Raman nor infrared": "Bu"}}, "structure": {"cell": {"a": 5.974, "c": 8.695}, "sites": [["Ba", "4d", 0, 0.5, 0.25], ["Sr", "2a", 0, 0, 0], ["Ru", "2b", 0, 0, 0.5], ["O", "4e", 0, 0, 0.276], ["O", "8h", 0.2306, 0.3295, 0]], "relaxed_in": "r²SCAN", "starting_structure": "a guess, made by putting other elements into another crystal's structure, and relaxing or resizing it with learned potentials"}, "ground_state": {"method": "r²SCAN", "program": "dft", "energy_above_hull_meV_per_atom": 2, "magnetic_order": "ferromagnetic", "kind_of_order_is_decided_in_this_method": false}, "notes_on_the_results": {"notes": ["In r²SCAN the crystal has no gap, so any laser would be in resonance.", "A separate calculation of its harmonic spectrum, by frozen waves, found no imaginary mode at its own wavevectors.", "The remaining notes are on the crystal's structure and ground state.", "The crystal's relaxation began in space group R-3 with 10 atoms in the primitive cell, and didn't keep that symmetry, though it ended within 0.03 Å of some that it had lacked.", "The magnetic order is undecided, since the lowest states are too close to rank with confidence.", "The ground state leaves out spin–orbit coupling, which is strong on Ru, and can change or remove the moments, and with them the order and any gap."]}, "run_times": {"this_property": ["r²SCAN finite-difference Γ-point phonons with their ground state (10 atoms, 576 k-points, spin-polarised): 15 min on 16 vCPUs (AMD EPYC)."]}}